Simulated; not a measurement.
{"title": "First ligand exchange, on α-cristobalite SiO₂(101) with 4.9 single silanols per nm²: SiMe₃(OMe) binds at O–H and loses OMe as MeOH, helped by one MeNH₂ from the gas, which passes the proton on", "sort": "first ligand exchange", "process": "Steps of this sort occur in an inhibitor's adsorption for area-selective deposition. These molecules and this surface are one of many combinations that were calculated for comparison, and need not be a working process.", "equation": "O–H* + SiMe₃(OMe) + MeNH₂ → O–SiMe₃* + MeOH + MeNH₂", "notation": "A star marks what is bound to the surface. Me is methyl and OMe is methoxo. Energies from the gas include the helping molecule's own adsorption.", "surface": "α-cristobalite SiO₂(101) with 4.9 single silanols per nm²", "molecules": ["SiMe₃(OMe), methoxytrimethylsilane", "MeNH₂, methylamine", "MeOH, methanol"], "series": [{"series": "on α-cristobalite SiO₂(101) with 4.9 single silanols per nm²: SiMe₃L binds at O–H and loses L as HL, helped by one MeNH₂ from the gas, which passes the proton on", "what_changes": "the ligand L", "here": "OMe"}, {"series": "on α-cristobalite SiO₂(101) with 4.9 single silanols per nm²: a precursor of Si binds at O–H and loses OMe as MeOH, helped by one MeNH₂ from the gas, which passes the proton on", "what_changes": "the rest of the precursor", "here": "SiMe₃(OMe)"}, {"series": "on α-cristobalite SiO₂(101) with 4.9 single silanols per nm²: SiMe₃(OMe) binds at O–H and loses OMe as MeOH, with or without a helper, whose own adsorption counts in energies from the gas", "what_changes": "the helping molecule", "here": "one MeNH₂ from the gas, which passes the proton on"}], "method": {"slab": "The slab was cut from the bulk crystal, with two sheets of tetrahedra. Its lowest layers are held at the bulk's places, and their cut bonds are capped with H. Its top was annealed with the learned potential PET-MAD-S 1.6, and r²SCAN+rVV10 then chose among several forms. The cell has r²SCAN+rVV10's own lattice constants. For this record DFT relaxed all but the 40 held atoms of the slab's 112 (Si₃₂H₁₆O₆₄), in a periodic cell of 12.86 by 12.86 Å at 99° (1.63 nm²) that is 27.5 Å high.", "dft": "Plane-wave PAW DFT in our DFT code, with a cutoff of 540 eV (around which the plane waves fade out), the Γ point alone, Gaussian smearing of 0.01 eV and a dipole correction. Each gas is one molecule in a box, at the same cutoff. Structures were converged on r²SCAN+rVV10's own forces, to 0.03 eV/Å unless a doubt says otherwise, by our optimiser, in which a learned potential only chooses the next point. Each energy is then a single point with a search for lower electronic states, magnetic ones included. The values in HSE06-D3(BJ), rev-vdW-DF2, RPBE and ωB97M-V are such single points on r²SCAN+rVV10's structures, and not those methods' own minima or saddles. RPBE has no dispersion term, so can put a state that dispersion binds, as it does a large adsorbed molecule, far too high.", "search": "Paths were searched with the potential PET-MAD (PET-MAD-S 1.6, learned from r²SCAN without spin), with D3(BJ) added. From 2 choices of reacting atoms it relaxed 224 poses with the bonds half made, tried to climb from 44 of them to saddles, and drove the bonds from 20 other starts, and found 10 paths, repeats included. A second learned potential made 184 further searches for saddles and relaxed 200 poses of the adsorbed gas. The path that is given began as the second potential's proposal. 6 of the lowest paths were then tried in DFT. The record gives one that runs downhill from the gas if there is one, and otherwise the lowest, preferring those without side reactions. Each saddle has a negative curvature in DFT, and was followed down on both sides. A lower path, or another reaction altogether, may exist. Any barrier between the gas and the path's start wasn't searched for in DFT.", "clusters": "A value “on a cluster” is the slab's in ωB97M-V, plus the named method's less ωB97M-V's on C5H21NO2Si2, which is cut from each structure around the reacting atoms, with H on its 3 cut bonds. A gas is its own cluster. Those runs are our DFT code's, all-electron and scalar-relativistic, with the functionals in x2c-TZVPPall with added diffuse functions, and with no counterpoise correction. CCSD(T) is on restricted Hartree–Fock orbitals, with a frozen core and frozen natural orbitals, in x2c-TZVPPall, and MP2 adds the step to x2c-QZVPPall with diffuse functions, without extrapolating. Whatever the cluster leaves out, such as most of a molecule's binding by dispersion, stays the hybrid's. As a test of the cut, the change from r²SCAN+rVV10 to ωB97M-V in the barrier differs by 0.11 eV between cluster and slab, or 10% of that value.", "zero_point_terms": "They are harmonic, from the vibrations of 13 atoms at and around the reacting bonds, with all the others held. Each is for r²SCAN+rVV10's own states, and needn't suit a method whose value is between others. None is given for a value whose free molecule isn't wholly among those atoms. ", "warnings": "The optimiser's points go through the program's interface for dynamics, which can warn of a trajectory's energy whenever the search jumps to an unrelated structure. A real change of electronic state at a given structure shows against its single point, and is then listed as a doubt."}, "known_errors": ["This sort of step missed our check against measurements. Against 4 measured apparent activation energies, of silanes with silica's OH and of water with Al–CH₃, with zero-point terms added, r²SCAN+rVV10 was off by 0.27 eV on average (31% of their mean size), and too low in 2. On the same structures the error was 0.26 eV (30%) in HSE06-D3(BJ), 0.28 eV (33%) in rev-vdW-DF2, 0.48 eV (56%) in RPBE. Of 5 differences over 0.3 eV between those cases, r²SCAN+rVV10 had the right sign in 3, and was off by 0.45 eV (55%) on average. One reference was measured in supercritical CO₂, and one is our slope through two measured rates. No barrier of a metal precursor, or on a nitride, was checked. As a rough test of energies, one molecule's ligand exchanges in r²SCAN+rVV10 released this share of a whole cycle's measured heat, which includes the film's condensation: 72% for Al₂O₃.", "In 97 random steps of this kind, searched with one potential, a second search with twice the tries found a path more than 0.1 eV lower, or one with no barrier, in 16, where barriers averaged 0.9 eV. Three slower ones hadn't ended, and neither search can find a mechanism that wasn't among its routes.", "On our structures, mostly of non-metals, VASP's single points repeated 133 of r²SCAN+rVV10's barriers to 0.008 eV on average (1% of their mean size), and 159 reaction energies to 0.012 eV (1%). A finer k-mesh moved such values by under 0.01 eV on average (under 1%), and by 0.17 eV at most.", "Energies are electronic ones, extrapolated to no smearing, with no zero-point, thermal or entropy terms and no spin–orbit coupling. They hold for this slab and coverage, and the slab's size wasn't varied for this case."], "doubts": ["Some of these results are doubtful; see the notes after them."], "reacting_bonds": {"site_and_mechanism": "at an OH bonded to one Si, with that group's own hydrogen, with MeNH₂ passing the proton on", "bonds_to_form": ["H109–N132", "H136–O127", "Si113–O105"], "bonds_to_break": ["N132–H136", "O105–H109", "Si113–O127"]}, "outcome": "Two saddles were found on the path. The path's largest rise is from the adsorbed complex to the products apart.", "values": [{"quantity": "barrier", "definition": "The energy of saddle 2 less that of the adsorbed complex. It's the path's largest rise from a minimum to a later saddle. The path itself starts 0.31 eV above the latter, and no barrier between those two was calculated.", "eV": {"r²SCAN+rVV10": 1.14, "CCSD(T) on a cluster": 1.19, "HSE06-D3(BJ)": 1.23, "rev-vdW-DF2": 1.22, "RPBE": 1.56, "ωB97M-V": 1.18}, "agreement": "The slab's 4 methods with dispersion span 0.09 eV, or 8% of r²SCAN+rVV10's value.", "zero_point_term_to_add_eV": {"r²SCAN+rVV10": -0.01}}, {"quantity": "saddle's energy from the gas", "definition": "The energy of saddle 2 less that of the reactants apart. It's negative where the saddle lies below the gas's level.", "eV": {"r²SCAN+rVV10": -0.54, "CCSD(T) on a cluster": -0.41, "HSE06-D3(BJ)": -0.49, "rev-vdW-DF2": -0.39, "RPBE": 1.23, "ωB97M-V": -0.42}, "agreement": "The slab's 4 methods with dispersion agree on the sign, and span 0.15 eV, or 28% of r²SCAN+rVV10's value. RPBE, without dispersion, has the opposite sign to r²SCAN+rVV10."}, {"quantity": "reverse barrier", "definition": "The energy of saddle 2 less that of the path's end. It's the largest such rise on the way back from the path's end.", "eV": {"r²SCAN+rVV10": 1.03, "CCSD(T) on a cluster": 1.11, "HSE06-D3(BJ)": 1.15, "rev-vdW-DF2": 1.03, "RPBE": 1.4, "ωB97M-V": 1.09}, "agreement": "The slab's 4 methods with dispersion span 0.12 eV, or 12% of r²SCAN+rVV10's value.", "zero_point_term_to_add_eV": {"r²SCAN+rVV10": -0.03}}, {"quantity": "largest rise", "definition": "Each method's own largest rise from one state to a later one, between the reactants and the products, among the states that it calculated. In r²SCAN+rVV10 it's from the adsorbed complex to the products apart.", "eV": {"r²SCAN+rVV10": 1.45, "CCSD(T) on a cluster": 1.33, "HSE06-D3(BJ)": 1.34, "rev-vdW-DF2": 1.42, "RPBE": 1.56, "ωB97M-V": 1.34}, "agreement": "The slab's 4 methods with dispersion span 0.11 eV, or 8% of r²SCAN+rVV10's value."}, {"quantity": "adsorption energy", "definition": "The energy of the adsorbed complex less that of the reactants apart. It's negative where the gas binds, before it reacts. Only places near the reacting sites were searched.", "eV": {"r²SCAN+rVV10": -1.68, "CCSD(T) on a cluster": -1.6, "HSE06-D3(BJ)": -1.72, "rev-vdW-DF2": -1.61, "RPBE": -0.33, "ωB97M-V": -1.61}, "agreement": "The slab's 4 methods with dispersion agree on the sign, and span 0.11 eV, or 7% of r²SCAN+rVV10's value. RPBE, without dispersion, has the same sign as r²SCAN+rVV10."}, {"quantity": "reaction energy", "definition": "The energy of the products apart less that of the reactants apart. It's negative where the step releases energy. The surface after was relaxed from this path's end, and may not be in its lowest form.", "eV": {"r²SCAN+rVV10": -0.23, "CCSD(T) on a cluster": -0.28, "HSE06-D3(BJ)": -0.38, "rev-vdW-DF2": -0.19, "RPBE": -0.05, "ωB97M-V": -0.26}, "agreement": "The slab's 4 methods with dispersion agree on the sign, and span 0.19 eV, or 83% of r²SCAN+rVV10's value. RPBE, without dispersion, has the same sign as r²SCAN+rVV10."}, {"quantity": "reaction energy to the lowest product found", "definition": "The same equation's energy, to the lowest product of a separate search over sites and conformers, which a learned potential proposed and DFT relaxed. No path to that product was calculated. This case's series take this value. Its route or site, before it relaxed: at an OH bonded to one Si, with that group's own hydrogen, with MeNH₂ passing the proton on. In it O98 is bonded to Si74 and Si113; Si113 is bonded to O98, C122, C118 and C114.", "eV": {"r²SCAN+rVV10": -0.45, "HSE06-D3(BJ)": -0.59, "rev-vdW-DF2": -0.42, "RPBE": -0.09, "ωB97M-V": -0.49}, "agreement": "The slab's 4 methods with dispersion agree on the sign, and span 0.17 eV, or 38% of r²SCAN+rVV10's value. RPBE, without dispersion, has the same sign as r²SCAN+rVV10."}, {"quantity": "reaction energy before anything leaves", "definition": "The energy of the path's end less that of the reactants apart.", "eV": {"r²SCAN+rVV10": -1.57, "CCSD(T) on a cluster": -1.53, "HSE06-D3(BJ)": -1.64, "rev-vdW-DF2": -1.42, "RPBE": -0.17, "ωB97M-V": -1.51}, "agreement": "The slab's 4 methods with dispersion agree on the sign, and span 0.22 eV, or 14% of r²SCAN+rVV10's value. RPBE, without dispersion, has the same sign as r²SCAN+rVV10."}, {"quantity": "desorption energy of what leaves", "definition": "The energy of the products apart less that of the path's end. It includes the surface's relaxation afterwards, and no barrier to it was searched for.", "eV": {"r²SCAN+rVV10": 1.34, "CCSD(T) on a cluster": 1.25, "HSE06-D3(BJ)": 1.26, "rev-vdW-DF2": 1.23, "RPBE": 0.12, "ωB97M-V": 1.25}, "agreement": "The slab's 4 methods with dispersion agree on the sign, and span 0.11 eV, or 8% of r²SCAN+rVV10's value. RPBE, without dispersion, has the same sign as r²SCAN+rVV10."}], "notes": ["Where two minima follow each other on the path, the saddle between them wasn't located. They can differ in conformation or in bonding.", "The first search's path had its top at -0.54 eV from the reactants apart in r²SCAN+rVV10, and a saddle at which none of the step's bonds was clearly changing. So the search was repeated from another seed. That gave a path whose saddles and end reach -0.54 eV, and whose last energy, with any further reactions, is -0.23 eV. It was less sound or not clearly better, so this record gives the first. The first's last energy is -0.23 eV.", "No rate is given, since the barrier or the vibrations that were calculated don't support one."], "states": {"about": "All of these are r²SCAN+rVV10's, unless a key names another method. An atom's number is its place in the cell, and a bonded neighbour is any atom within about 1.3 times the sum of the covalent radii, which at a saddle can be a mere contact. Energies count from the surface before the step, with any arriving gas far away. An imaginary wavenumber is from DFT's curvature along a direction that the optimiser's model gave, so its size is a lower limit. Stiff vibrations are the harmonic ones above 1300 cm⁻¹, of the atoms around the reacting bonds alone. A slab's gap and edges are those of the whole thin slab at its k-points, surface states and underside included, so they aren't the material's own. Where a molecule has no bound empty level, its LUMO is a state of its box. The dipole is the whole cell's, and is positive where its positive end is on top.", "in_order": [{"state": "the surface before the step", "is": "a minimum", "lengths_Å": {"O105–H109": 0.96}, "stiff_vibrations_per_cm": [3799], "bonded_neighbours_Å": {"O105": "H109 0.96, Si81 1.63", "H109": "O105 0.96"}, "bader_charges_e": {"O105": -1.45, "H109": 0.62}, "gap_eV": {"r²SCAN+rVV10": 6.72, "HSE06-D3(BJ)": 7.77}, "band_edges_from_the_vacuum_eV": {"r²SCAN+rVV10": {"highest_filled": -8.31, "lowest_empty": -1.59}, "HSE06-D3(BJ)": {"highest_filled": -9.17, "lowest_empty": -1.4}}, "dipole_e_Å": -0.08}, {"state": "the first arriving gas", "is": "a molecule of SiC₄H₁₂O", "lengths_Å": {"Si113–O127": 1.65}, "bonded_neighbours_Å": {"Si113": "O127 1.65, C114 1.86, C118 1.87, C122 1.87", "O127": "C126 1.41, Si113 1.65"}, "bader_charges_e": {"Si113": 3.05, "O127": -1.42}, "homo_lumo_gap_eV": {"r²SCAN+rVV10": 6.26, "HSE06-D3(BJ)": 6.7}}, {"state": "the second arriving gas", "is": "a molecule of CH₅N", "lengths_Å": {"N132–H136": 1.01}, "stiff_vibrations_per_cm": [1334, 1660, 3496, 3572], "bonded_neighbours_Å": {"N132": "H137 1.01, H136 1.01, C131 1.46", "H136": "N132 1.01"}, "bader_charges_e": {"N132": -1.03, "H136": 0.34}, "homo_lumo_gap_eV": {"r²SCAN+rVV10": 5.53, "HSE06-D3(BJ)": 6.02}}, {"state": "the adsorbed complex", "is": "a minimum off the path, the lowest that was found with the gas whole, which may lie at another site", "energy_eV": -1.68, "lengths_Å": {"H136–O127": 3.75, "N132–H136": 1.01, "Si113–O127": 1.68, "N132–H110": 1.54, "O127–H102": 1.64}, "stiff_vibrations_per_cm": [1327, 1663, 3465, 3546, 3788], "bonded_neighbours_Å": {"H102": "O98 0.99", "H110": "O106 1.05", "Si113": "O127 1.68, C114 1.86, C118 1.86, C122 1.86", "O127": "C126 1.43, Si113 1.68", "N132": "H136 1.01, H137 1.02, C131 1.47", "H136": "N132 1.01"}, "bader_charges_e": {"H102": 0.65, "H110": 0.63, "Si113": 3.04, "O127": -1.41, "N132": -1.07, "H136": 0.36, "sum over the atoms from the gas": 0.15}, "gap_eV": {"r²SCAN+rVV10": 5.46, "HSE06-D3(BJ)": 6.36}, "dipole_e_Å": 0.53}, {"state": "the path's start", "is": "a minimum", "energy_eV": -1.38, "lengths_Å": {"H109–N132": 1.42, "H136–O127": 1.89, "Si113–O105": 4.61, "N132–H136": 1.02, "O105–H109": 1.1, "Si113–O127": 1.67}}, {"state": "saddle 1", "is": "a saddle", "energy_eV": -1.38, "lengths_Å": {"H109–N132": 1.29, "H136–O127": 1.84, "Si113–O105": 4.59, "N132–H136": 1.03, "O105–H109": 1.2, "Si113–O127": 1.67}, "angles_deg": {"H136–N132–H109": 107, "O105–H109–N132": 178, "N132–H136–O127": 170, "Si113–O127–H136": 111, "H109–O105–Si113": 57, "O127–Si113–O105": 68}, "imaginary_wavenumber_per_cm": 75, "stiff_vibrations_per_cm": [1337, 1496, 1586, 1663, 3271, 3523], "bonded_neighbours_Å": {"O105": "H109 1.20, Si81 1.59", "H109": "O105 1.20, N132 1.29", "Si113": "O127 1.67, C122 1.85, C114 1.86, C118 1.86", "O127": "C126 1.43, Si113 1.67", "N132": "H137 1.01, H136 1.03, H109 1.29, C131 1.48", "H136": "N132 1.03"}, "bader_charges_e": {"O105": -1.55, "H109": 0.6, "Si113": 3.04, "O127": -1.41, "N132": -1.11, "H136": 0.46}, "gap_eV": {"r²SCAN+rVV10": 5.68, "HSE06-D3(BJ)": 6.54}, "dipole_e_Å": 0.52}, {"state": "intermediate 1", "is": "a minimum", "energy_eV": -1.39, "lengths_Å": {"H109–N132": 1.16, "H136–O127": 1.76, "Si113–O105": 4.47, "N132–H136": 1.03, "O105–H109": 1.36, "Si113–O127": 1.68}}, {"state": "intermediate 2", "is": "a minimum", "energy_eV": -1.51, "lengths_Å": {"H109–N132": 1.02, "H136–O127": 1.85, "Si113–O105": 4.01, "N132–H136": 1.03, "O105–H109": 3.09, "Si113–O127": 1.67}}, {"state": "saddle 2", "is": "a saddle", "energy_eV": -0.54, "lengths_Å": {"H109–N132": 1.02, "H136–O127": 1.42, "Si113–O105": 1.83, "N132–H136": 1.13, "O105–H109": 3.35, "Si113–O127": 1.82}, "angles_deg": {"H136–N132–H109": 108, "O105–H109–N132": 73, "N132–H136–O127": 176, "Si113–O127–H136": 120, "H109–O105–Si113": 109, "O127–Si113–O105": 80}, "imaginary_wavenumber_per_cm": 46, "stiff_vibrations_per_cm": [1306, 1606, 1642, 1721, 1837, 3412, 3467], "bonded_neighbours_Å": {"O105": "Si81 1.59, Si113 1.83", "H109": "N132 1.02", "Si113": "O127 1.82, O105 1.83, C122 1.89, C118 1.93, C114 1.94", "O127": "C126 1.41, Si113 1.82", "N132": "H109 1.02, H137 1.02, H136 1.13, C131 1.48", "H136": "N132 1.13"}, "bader_charges_e": {"O105": -1.66, "H109": 0.45, "Si113": 3.08, "O127": -1.34, "N132": -1.1, "H136": 0.57}, "gap_eV": {"r²SCAN+rVV10": 4.23, "HSE06-D3(BJ)": 5.03}, "dipole_e_Å": 0.12}, {"state": "the path's end", "is": "a minimum", "energy_eV": -1.57, "lengths_Å": {"H109–N132": 1.01, "H136–O127": 1.0, "Si113–O105": 1.66, "N132–H136": 1.76, "O105–H109": 3.72, "Si113–O127": 4.66}, "stiff_vibrations_per_cm": [1332, 1529, 1653, 2965, 3492, 3557], "bonded_neighbours_Å": {"O105": "Si81 1.61, Si113 1.66", "H109": "N132 1.01", "Si113": "O105 1.66, C118 1.86, C122 1.86, C114 1.86", "O127": "H136 1.00, C126 1.42", "N132": "H109 1.01, H137 1.01, C131 1.47", "H136": "O127 1.00"}, "bader_charges_e": {"O105": -1.69, "H109": 0.38, "Si113": 3.06, "O127": -1.2, "N132": -1.06, "H136": 0.62}, "gap_eV": {"r²SCAN+rVV10": 5.13, "HSE06-D3(BJ)": 5.99}, "dipole_e_Å": 0.45}, {"state": "the surface after the step", "is": "a minimum", "lengths_Å": {"Si113–O105": 1.66}, "bonded_neighbours_Å": {"O105": "Si81 1.61, Si113 1.66", "Si113": "O105 1.66, C118 1.86, C114 1.86, C122 1.87"}, "bader_charges_e": {"O105": -1.69, "Si113": 3.05}, "gap_eV": {"r²SCAN+rVV10": 6.23, "HSE06-D3(BJ)": 6.97}, "band_edges_from_the_vacuum_eV": {"r²SCAN+rVV10": {"highest_filled": -7.33, "lowest_empty": -1.1}, "HSE06-D3(BJ)": {"highest_filled": -8.02, "lowest_empty": -1.04}}, "dipole_e_Å": 0.44}, {"state": "the first leaving gas", "is": "a molecule of CH₄O", "lengths_Å": {"H136–O127": 0.96}, "stiff_vibrations_per_cm": [1360, 3831], "bonded_neighbours_Å": {"O127": "H136 0.96, C126 1.42", "H136": "O127 0.96"}, "bader_charges_e": {"O127": -1.11, "H136": 0.56}, "homo_lumo_gap_eV": {"r²SCAN+rVV10": 6.43, "HSE06-D3(BJ)": 7.07}}, {"state": "the second leaving gas", "is": "a molecule of CH₅N", "lengths_Å": {"H109–N132": 1.01}, "stiff_vibrations_per_cm": [1334, 1660, 3492, 3570], "bonded_neighbours_Å": {"H109": "N132 1.01", "N132": "H137 1.01, H109 1.01, C131 1.46"}, "bader_charges_e": {"H109": 0.34, "N132": -1.03}, "homo_lumo_gap_eV": {"r²SCAN+rVV10": 5.53, "HSE06-D3(BJ)": 6.02}}]}, "structures": {"about": "Positions in Å of the reacting groups and the atoms that hold them, with the vacuum along +z. The slab is periodic in its plane, so two bonded atoms may be printed a cell apart. The minima and saddles are r²SCAN+rVV10's.", "the path's start": "Si81 5.03 12.22 12.79; O105 4.78 11.43 14.16; H109 5.52 11.48 14.98; Si113 5.02 15.04 17.02; C114 4.03 13.60 17.65; H115 3.02 13.92 17.95; H116 4.50 13.14 18.53; H117 3.91 12.84 16.88; C118 5.14 16.41 18.28; H119 5.77 17.22 17.92; H120 4.15 16.83 18.48; H121 5.55 16.05 19.23; C122 4.33 15.69 15.42; H123 3.28 15.96 15.53; H124 4.38 14.94 14.62; H125 4.87 16.57 15.08; C126 7.54 15.08 16.02; O127 6.54 14.39 16.76; H128 7.24 15.20 14.98; H129 8.46 14.49 16.06; H130 7.75 16.06 16.45; C131 7.86 11.38 15.54; N132 6.48 11.59 16.02; H133 8.61 11.69 16.28; H134 8.01 10.33 15.31; H135 8.01 11.96 14.63; H136 6.41 12.54 16.39; H137 6.28 10.95 16.78", "saddle 1": "Si81 5.01 12.21 12.79; O105 4.74 11.40 14.15; H109 5.52 11.46 15.06; Si113 5.01 15.00 16.99; C114 3.98 13.58 17.60; H115 3.00 13.92 17.93; H116 4.45 13.07 18.45; H117 3.82 12.84 16.81; C118 5.18 16.33 18.28; H119 5.84 17.13 17.95; H120 4.21 16.79 18.50; H121 5.57 15.93 19.22; C122 4.32 15.70 15.41; H123 3.28 15.99 15.54; H124 4.37 14.97 14.60; H125 4.87 16.59 15.09; C126 7.53 14.99 15.98; O127 6.51 14.32 16.71; H128 7.19 15.26 14.98; H129 8.39 14.32 15.89; H130 7.85 15.90 16.50; C131 7.74 11.23 15.55; N132 6.37 11.55 16.02; H133 8.49 11.51 16.29; H134 7.82 10.17 15.34; H135 7.93 11.79 14.63; H136 6.35 12.52 16.36; H137 6.11 10.95 16.79", "saddle 2": "Si81 5.10 12.21 12.84; O105 4.95 11.43 14.22; H109 8.24 11.97 13.89; Si113 4.46 11.84 15.93; C114 3.52 10.15 15.92; H115 3.21 9.76 14.94; H116 2.64 10.20 16.57; H117 4.15 9.36 16.36; C118 4.67 11.74 17.85; H119 4.82 12.70 18.35; H120 3.79 11.27 18.30; H121 5.53 11.11 18.11; C122 3.17 13.19 15.63; H123 2.53 13.32 16.51; H124 2.57 12.89 14.78; H125 3.65 14.15 15.40; C126 6.40 13.83 16.68; O127 6.03 12.76 15.82; H128 5.53 14.44 16.93; H129 7.12 14.46 16.16; H130 6.85 13.47 17.62; C131 9.27 11.88 15.69; N132 8.09 11.64 14.84; H133 9.04 11.57 16.71; H134 10.12 11.32 15.32; H135 9.51 12.94 15.68; H136 7.17 12.15 15.24; H137 7.90 10.64 14.78", "the path's end": "Si81 5.17 12.29 12.80; O105 5.06 11.62 14.26; H109 8.68 12.47 14.09; Si113 4.40 11.74 15.78; C114 3.63 10.09 16.16; H115 2.97 9.76 15.35; H116 3.03 10.14 17.08; H117 4.39 9.32 16.32; C118 5.73 12.13 17.02; H119 6.22 13.08 16.81; H120 5.28 12.19 18.01; H121 6.49 11.34 17.06; C122 3.13 13.10 15.75; H123 2.70 13.27 16.74; H124 2.35 12.80 15.06; H125 3.59 14.04 15.41; C126 8.54 15.62 16.39; O127 7.54 15.17 15.49; H128 8.54 15.03 17.31; H129 8.31 16.66 16.66; H130 9.54 15.58 15.94; C131 9.27 12.05 16.00; N132 8.30 12.56 15.03; H133 8.87 12.17 17.01; H134 9.54 11.00 15.85; H135 10.18 12.66 15.93; H136 7.79 14.23 15.23; H137 7.47 11.97 15.03"}, "notes_on_the_results": {"doubts": ["At saddle 2 none of the step's own bonds is clearly forming or breaking: each is either well beyond a bond's length or little changed by the unstable mode, in which H121 moves most. So it's either a very loose saddle or that of another motion on the way, such as a group's turning. Values that rest on it are this path's, and a better path may lie lower."]}, "run_times": ["search for the step's paths with the learned potential PET-MAD and D3(BJ), 2 runs (137 atoms): 12,890 to 17,204 s each on 16 vCPUs (AMD EPYC).", "first guesses at the step's saddles with the learned potential PET-MAD and D3(BJ), 2 runs (137 atoms): 337 to 733 s each on 16 vCPUs (AMD EPYC, Intel Xeon).", "searches for saddles and their ends with a learned potential, and not DFT, 6 runs (137 atoms): 28 to 613 s each on one shared H100.", "turning groups about their bonds, with no energies, 2 runs: 3 to 4 s each on 4 vCPUs (AMD EPYC, Intel Xeon).", "relaxations with a learned potential, and not DFT, 3 runs (124 to 137 atoms): 20 to 51 s each on one shared H100.", "checks of the proposed structures with the learned potential PET-MAD and D3(BJ), 3 runs (137 atoms): 72 to 734 s each on 8 vCPUs (AMD EPYC).", "r²SCAN+rVV10 relaxation in our DFT code, with the learned potential PET-MAD choosing the steps, 17 runs (112 to 137 atoms): 40 to 127 s each on 16 vCPUs (AMD EPYC).", "r²SCAN+rVV10 single point in our DFT code, with a search for lower electronic states, 26 runs (112 to 137 atoms): 43 to 130 s each on 16 vCPUs (AMD EPYC, Intel Xeon).", "r²SCAN+rVV10 relaxation of a molecule in our DFT code, with the learned potential PET-MAD choosing the steps, 7 runs (6 to 18 atoms): 29 to 41 s each on 8 vCPUs (AMD EPYC, Intel Xeon).", "r²SCAN+rVV10 single point of a molecule in our DFT code, with a search for lower electronic states, 7 runs (6 to 18 atoms): 22 to 50 s each on 8 vCPUs (AMD EPYC, Intel Xeon).", "r²SCAN+rVV10 search for saddles and their ends in our DFT code, with the learned potential PET-MAD choosing the steps, 2 runs (137 atoms): 2,245 to 4,537 s each on 16 vCPUs (AMD EPYC).", "search for the lowest product with the learned potential PET-MAD and D3(BJ) (137 atoms): 463 s on 16 vCPUs (AMD EPYC).", "rev-vdW-DF2 single point in our DFT code, with a search for lower electronic states, 2 runs (112 to 124 atoms): 34 to 71 s each on 16 vCPUs (AMD EPYC).", "RPBE single point in our DFT code, with a search for lower electronic states, 2 runs (112 to 124 atoms): 29 to 45 s each on 16 vCPUs (AMD EPYC).", "HSE06-D3(BJ) single point in our DFT code, with a search for lower electronic states, 2 runs (112 to 124 atoms): 18 s each on one H200.", "ωB97M-V single point in our DFT code, with a search for lower electronic states, 2 runs (112 to 124 atoms): 29 to 32 s each on one H200.", "rev-vdW-DF2 single point of a molecule in our DFT code, with a search for lower electronic states, 6 runs (6 to 18 atoms): 18 to 39 s each on 8 vCPUs (AMD EPYC, Intel Xeon).", "RPBE single point of a molecule in our DFT code, with a search for lower electronic states, 6 runs (6 to 18 atoms): 10 to 22 s each on 8 vCPUs (AMD EPYC, Intel Xeon).", "HSE06-D3(BJ) single point of a molecule in our DFT code, with a search for lower electronic states, 6 runs (6 to 18 atoms): 15 to 59 s each on 8 vCPUs (AMD EPYC, Intel Xeon).", "ωB97M-V single point of a molecule in our DFT code, with a search for lower electronic states, 6 runs (6 to 18 atoms): 39 to 114 s each on 8 vCPUs (AMD EPYC, Intel Xeon).", "rev-vdW-DF2 single points on 5 structures in our DFT code, with a search for lower electronic states (137 atoms): 289 s on 16 vCPUs (AMD EPYC).", "RPBE single points on 5 structures in our DFT code, with a search for lower electronic states (137 atoms): 212 s on 16 vCPUs (AMD EPYC).", "HSE06-D3(BJ) single points on 5 structures in our DFT code, with a search for lower electronic states (137 atoms): 61 s on one H200.", "ωB97M-V single points on 5 structures in our DFT code, with a search for lower electronic states (137 atoms): 155 s on one H200.", "r²SCAN+rVV10 force constants by finite differences in our DFT code, 9 runs (112 to 137 atoms): 117 to 1,011 s each on 16 vCPUs (AMD EPYC).", "r²SCAN+rVV10 force constants by finite differences in our DFT code, 6 runs (6 to 18 atoms): 45 to 220 s each on 8 vCPUs (AMD EPYC, Intel Xeon).", "rev-vdW-DF2 single points on 4 structures in our DFT code, with a search for lower electronic states (137 atoms): 281 s on 16 vCPUs (Intel Xeon).", "RPBE single points on 4 structures in our DFT code, with a search for lower electronic states (137 atoms): 159 s on 16 vCPUs (AMD EPYC).", "HSE06-D3(BJ) single points on 4 structures in our DFT code, with a search for lower electronic states (137 atoms): 68 s on one H200.", "ωB97M-V single points on 4 structures in our DFT code, with a search for lower electronic states (137 atoms): 132 s on one H200.", "single points of a molecule or a capped cluster in HSE06-D3(BJ), ωB97M-V, r²SCAN+rVV10, in a triple-zeta basis, in our DFT code, 10 runs (6 to 31 atoms): 5 to 61 s each on 8 vCPUs (AMD EPYC, Intel Xeon).", "CCSD(T) of a molecule or a capped cluster in a triple-zeta basis, with MP2 in a quadruple-zeta one, in our DFT code, 4 runs (6 to 7 atoms): 7 to 21 s each on 8 vCPUs (AMD EPYC, Intel Xeon).", "CCSD(T) of a molecule or a capped cluster in a triple-zeta basis, with MP2 in a quadruple-zeta one, in our DFT code, 2 runs (18 atoms): 48 to 55 s each on 16 vCPUs (AMD EPYC).", "CCSD(T) of a molecule or a capped cluster in a triple-zeta basis, with MP2 in a quadruple-zeta one, in our DFT code, 4 runs (31 atoms): 199 to 330 s each on 32 vCPUs (AMD EPYC, Intel Xeon)."]}